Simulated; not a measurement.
{"formula": "K3Co(CN)6", "space_group": "P2_1/c", "property": "lattice thermal conductivity", "of": {"temperature_K": 600}, "method": {"name": "the phonons' Boltzmann equation by relaxation times, with three-phonon and isotope scattering, and wave-like tunnelling between branches, on forces from r²SCAN", "program": "The DFT code and phono3py 4.13, with our own scripts for the force constants", "known_error": "In our tests near 300 K, some in PBEsol, crystals that were too anharmonic for this method or had imaginary modes came out at 0.3 to 4 times the measured value."}, "notes": ["The crystal is taken as perfectly ordered, and any mixing of its elements on one kind of site, as in a solid solution, would usually lower the conductivity, and greatly if their masses differ widely.", "An element's sites are numbered in the order in which the structure lists them.", "Wavevectors q are in the reciprocal axes of the conventional cell.", "The remaining notes are on the crystal's structure and ground state.", "The gap in r²SCAN is typically 20 to 30% too narrow, by our tests.", "r²SCAN puts the magnetic metals Cr, Fe and Co too low in energy beside many of their compounds, so this crystal's energy above the hull may be too high."], "caution": "Some of these results are doubtful; see the notes after them.", "values": {"conductivity_W_per_m_K": null}, "structure": {"cell": {"a": 7.006, "b": 10.321, "c": 8.328, "beta": 107.45}, "sites": [["K", "2a", 0, 0, 0], ["K", "4e", 0.4988, 0.2292, 0.875], ["Co", "2c", 0, 0, 0.5], ["C", "4e", 0.1196, 0.1637, 0.5272], ["C", "4e", 0.1812, 0.5554, 0.8876], ["C", "4e", 0.1825, 0.5507, 0.2053], ["N", "4e", 0.1999, 0.2362, 0.0471], ["N", "4e", 0.2922, 0.5896, 0.8166], ["N", "4e", 0.2947, 0.5807, 0.3337]], "relaxed_in": "r²SCAN", "starting_structure": "a calculated one from the Materials Project"}, "ground_state": {"method": "r²SCAN", "program": "dft", "energy_above_hull_meV_per_atom": 49, "magnetic_order": "none"}, "notes_on_the_results": {"notes": ["The conductivity isn't settled, since the fitted force constants give imaginary phonons, among them one of 8i cm⁻¹ at q = (1/2, 0, 0) (in the Brillouin zone of P2_1/c), moving the atoms mostly along b, with 46% of its kinetic energy on K (34% on K2 and 11% on K1), 26% on N (11% on N2 and 11% on N3), 17% on C and 12% on Co, which may be the fit's error or a real instability.", "With the imaginary modes simply left out, phono3py gives 0.55 W/(m K) at 600 K, as a mean over directions, with principal values from 0.48 to 0.63. That is by relaxation times and tunnelling, and without four-phonon scattering. It may be far off, and counts as no value. In our test in DFT, five real crystals with modes of up to 110i cm⁻¹ came out at 0.3 to 1.9 times their measured conductivities.", "Its harmonic spectrum, by frozen waves, leaves it unsettled whether any mode is imaginary. The lowest came out at 5i cm⁻¹ at q = (1/2, 0, 0)."]}, "run_times": {"this_property": ["Drawing of randomly displaced supercells: 3 s on 4 vCPUs (Intel Xeon).", "r²SCAN single point, 72 runs: from 7 s (128 atoms, 1 k-point) to 32 s (160 atoms, 4 k-points) on 16 vCPUs (AMD EPYC), summing to 18 min.", "r²SCAN single point, 2 runs (96 atoms, 1 k-point): 14 to 16 s each on 4 vCPUs (AMD EPYC).", "r²SCAN DFPT permittivity and Born charges with their ground state (32 atoms, 20 k-points, further k-points of its own for the field's response): 24 s on 16 vCPUs (AMD EPYC).", "phono3py, harmonic phonons, after a fit of force constants to given forces (32 atoms, 175 q-points): 5.5 min on 16 vCPUs (AMD EPYC).", "phono3py, phonon Boltzmann transport by relaxation times with three-phonon scattering, after a fit of force constants to given forces (32 atoms, 175 q-points): 9.0 min on 16 vCPUs (AMD EPYC).", "Together these used 8.9 vCPU-hours."]}}